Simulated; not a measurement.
{"formula": "CaFeP2O7", "space_group": "P-1", "property": "orbital make-up of the electronic states", "method": {"name": "r²SCAN+U (U = 2.5 eV on Fe), with Löwdin's projections of the states", "program": "our DFT code", "known_error": "In our tests on eleven compounds of Cr to Ni, VASP's U, which acts on other orbitals than our DFT code's, gave the d states 1 to 9 points more of the valence edge, in one made the lowest empty state another band's, and moved the d states' centre up by up to 0.4 eV and the anion's p down by up to 0.6 in the five where those were compared, while another choice of orbitals often changes a share by 10 to 60% of itself."}, "notes": ["Our DFT code projects the states on free atoms' orbitals, made orthogonal by Löwdin's method, and our own script averages over energy, so counts and shares are approximate.", "A shell's centre is the mean energy of the middle 80% of its filled states, over all its element's atoms, and its marks are the means around their 10% and 90% points. Its count includes its share of the bonds, so a formally empty shell has one too.", "Energies are from the valence-band top, and states are counted down to −12 eV. A shell may have gaps between its marks, so its centre is a mean and needn't be a level. Weight in a distant band can pull a mark far out, and the centre too.", "The U lowers the filled states of the shell that it acts on and raises the empty ones, so these figures depend on its size.", "The shares of the highest filled and the lowest empty state are means over any states that are degenerate with them. Those within 0.3 eV can differ, since a flatter band nearby can outweigh that state.", "The rest of the states lies in shells that aren't named, such as most elements' outer s, or in no orbital, as between the atoms. At the lowest empty state it is so large that the named shells are a poor description. Most metals' empty p shells aren't projected on, so their neighbours' counts and shares take in part of that weight.", "The empty d shell of Ca is projected on for the shares, and not for the counts.", "The d shell of Ca is wide enough to take in part of the neighbours' states, so its weight in the filled states can be too high.", "The remaining notes are on the crystal's structure and ground state.", "In our tests on oxides, the gap in r²SCAN with a U missed measured ones by 0.5 eV on average, and was about as often too wide as too narrow.", "r²SCAN+U can choose the wrong magnetic order, or give one to a crystal that really has none."], "caution": "Some of these results are doubtful; see the notes after them.", "structure": {"cell": {"a": 5.93, "b": 6.522, "c": 7.511, "alpha": 81.77, "beta": 86.76, "gamma": 70.23}, "sites": [["Ca", "2i", 0.1905, 0.3361, 0.3288], ["Fe", "2i", 0.2334, 0.8722, 0.8046], ["P", "2i", 0.2683, 0.7905, 0.399], ["P", "2i", 0.3338, 0.3386, 0.8795], ["O", "2i", 0.1246, 0.0118, 0.2982], ["O", "2i", 0.1198, 0.6461, 0.4619], ["O", "2i", 0.1611, 0.5758, 0.8534], ["O", "2i", 0.2262, 0.1787, 0.8234], ["O", "2i", 0.4157, 0.8136, 0.5501], ["O", "2i", 0.4331, 0.2761, 0.0693], ["O", "2i", 0.4448, 0.6541, 0.2537]], "relaxed_in": "r²SCAN+U (U = 2.5 eV on Fe)", "starting_structure": "a calculated one from the Alexandria database"}, "values": {"filled_shells": {"Fe 3d": {"electrons_per_atom": 6.2, "centre_eV": -3.18, "lower_mark_eV": -5.9, "upper_mark_eV": -0.2}, "P 3p": {"electrons_per_atom": 1.1, "centre_eV": -6.72, "lower_mark_eV": -10.4, "upper_mark_eV": -3.8}, "O 2p": {"electrons_per_atom": 5.1, "centre_eV": -4.34, "lower_mark_eV": -7.9, "upper_mark_eV": -2.0}}, "shares_within_0.3_eV_of_the_valence_band_top_percent": {"Fe 3d": 91, "O 2p": 8, "the rest": 1}, "shares_within_0.3_eV_of_the_conduction_band_bottom_percent": {"Fe 3d": 87, "O 2p": 4, "P 3p": 1, "Ca 3d": 1, "the rest": 8}, "shares_of_the_highest_filled_state_percent": {"Fe 3d": 91, "O 2p": 8, "the rest": 1}, "shares_of_the_lowest_empty_state_percent": {"Fe 3d": 50, "O 2p": 3, "Ca 3d": 1, "P 3p": 1, "the rest": 45}}, "ground_state": {"method": "r²SCAN+U", "program": "our DFT code", "energy_above_hull_meV_per_atom": 16, "magnetic_order": "antiferromagnetic"}, "notes_on_the_results": {"notes": ["What a shell has below the lowest energy that is counted, as in the 2s bands of N, O and F, is left out, so its count can be short. That limit may run through a band here, so the marks and centres of P 3p may depend on it.", "The remaining notes are on the crystal's structure and ground state.", "The crystal lies 16 meV per atom above another structure of this formula, one from the Materials Project in space group P-1 too but with its atoms arranged differently.", "The electrons with a U may settle in several states, and this is the lowest that a search found in this cell."]}, "run_times": {"this_property": ["Our DFT code, r²SCAN+U single point with density of states, 2 runs (44 atoms, 48 k-points, 384-point k-mesh for the density of states, spin-polarised): 7.1 to 7.2 min each on 16 vCPUs (AMD EPYC).", "Of these, the runs added for the analysis of the shells (methods run: r²SCAN+U) used 1.9 vCPU-hours.", "Of these, the runs added for the analysis of the band edges (methods run: r²SCAN+U) used 1.9 vCPU-hours.", "A calculation may also rest on runs that weren't added for it."]}}